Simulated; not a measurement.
{"series": "A metal's adatom takes a ligand from the terrace and desorbs (the metal and its face: Co on Co(0001); the element that it takes: Cl; its other ligands, which are O atoms: 0; the atoms of that element on the cell's terrace: 4)", "what_changes": "the atoms of that element that it already has", "about": "These values are gathered from the members' own records, and the series may have further members that aren't given here. A pair of members is compared in the methods that have both. The methods disagree on it if two put it in opposite orders, each by more than any stated margin, and it's otherwise too close to tell if one is within that margin. Signs are counted likewise. A percentage is null where the mean size is within the margin. Agreement between methods doesn't show that they're right.", "quantities": [{"quantity": "the reaction energy of the ligand's uptake, to the lowest adsorbed product found, in eV", "methods_and_checks": ["Plane-wave PAW DFT on slabs in the DFT code, with no zero-point terms. A learned potential proposed the structures, r²SCAN+rVV10 converged them, and any other method is a single point on those. This sort of step hasn't been checked against measurements. In a related check of 14 measured bonds of H, O, Cl and I atoms to metals, r²SCAN+rVV10 overbound by a mean 12% (28% in the four with a halogen), where RPBE erred by 5%. The methods' agreement is therefore also counted without them."], "members": [{"member": "1", "note": "Its own record lists a doubt.", "r²SCAN+rVV10": -0.18, "rev-vdW-DF2": -0.25, "RPBE": -0.05}, {"member": "2", "note": "Its own record lists a doubt. One of its adsorbed product's ligands still sits in a hollow of the terrace.", "r²SCAN+rVV10": -0.15, "rev-vdW-DF2": 0.12, "RPBE": 0.1}], "agreement": {"margin": 0.03, "rev-vdW-DF2 against r²SCAN+rVV10": {"on_each_member's_sign": {"agree": 1, "disagree": 1}, "on_each_pair's_order": {"agree": 0, "disagree": 0, "too_close_to_tell": 1}, "mean_difference": 0.1, "mean_absolute_difference_as_percent_of_the_mean_size": 103.0, "mean_absolute_difference_in_changes_between_members_as_percent_of_their_mean_size": null}, "RPBE against r²SCAN+rVV10": {"on_each_member's_sign": {"agree": 1, "disagree": 1}, "on_each_pair's_order": {"agree": 0, "disagree": 0, "too_close_to_tell": 1}, "mean_difference": 0.19, "mean_absolute_difference_as_percent_of_the_mean_size": 115.2, "mean_absolute_difference_in_changes_between_members_as_percent_of_their_mean_size": null}}}, {"quantity": "the desorption energy of the lowest adsorbed product found, in eV", "methods_and_checks": ["Plane-wave PAW DFT on slabs in the DFT code, with no zero-point terms. A learned potential proposed the structures, r²SCAN+rVV10 converged them, and any other method is a single point on those. This sort of step hasn't been checked against measurements. In a related check of 14 measured bonds of H, O, Cl and I atoms to metals, r²SCAN+rVV10 overbound by a mean 12% (28% in the four with a halogen), where RPBE erred by 5%. The methods' agreement is therefore also counted without them."], "members": [{"member": "1", "note": "Its own record lists a doubt.", "r²SCAN+rVV10": 3.01, "rev-vdW-DF2": 3.23, "RPBE": 1.73}, {"member": "2", "note": "Its own record lists a doubt. One of its adsorbed product's ligands still sits in a hollow of the terrace.", "r²SCAN+rVV10": 4.07, "rev-vdW-DF2": 3.79, "RPBE": 1.86}], "agreement": {"margin": 0.03, "all methods but RPBE": {"on_each_member's_sign": {"agree": 2, "disagree": 0}, "on_each_pair's_order": {"agree": 1, "disagree": 0}}, "all methods": {"on_each_member's_sign": {"agree": 2, "disagree": 0}, "on_each_pair's_order": {"agree": 1, "disagree": 0}}, "rev-vdW-DF2 against r²SCAN+rVV10": {"on_each_member's_sign": {"agree": 2, "disagree": 0}, "on_each_pair's_order": {"agree": 1, "disagree": 0}, "mean_difference": -0.03, "mean_absolute_difference_as_percent_of_the_mean_size": 7.1, "mean_absolute_difference_in_changes_between_members_as_percent_of_their_mean_size": 47.2}, "RPBE against r²SCAN+rVV10": {"on_each_member's_sign": {"agree": 2, "disagree": 0}, "on_each_pair's_order": {"agree": 1, "disagree": 0}, "mean_difference": -1.74, "mean_absolute_difference_as_percent_of_the_mean_size": 49.3, "mean_absolute_difference_in_changes_between_members_as_percent_of_their_mean_size": 87.7}}}, {"quantity": "the reaction energy, to the product in the gas, in eV", "methods_and_checks": ["Plane-wave PAW DFT on slabs in the DFT code, with no zero-point terms. A learned potential proposed the structures, r²SCAN+rVV10 converged them, and any other method is a single point on those. This sort of step hasn't been checked against measurements. In a related check of 14 measured bonds of H, O, Cl and I atoms to metals, r²SCAN+rVV10 overbound by a mean 12% (28% in the four with a halogen), where RPBE erred by 5%. The methods' agreement is therefore also counted without them."], "members": [{"member": "1", "note": "Its own record lists a doubt.", "r²SCAN+rVV10": 2.83, "rev-vdW-DF2": 2.99, "RPBE": 1.68}, {"member": "2", "note": "Its own record lists a doubt. One of its adsorbed product's ligands still sits in a hollow of the terrace.", "r²SCAN+rVV10": 3.92, "rev-vdW-DF2": 3.91, "RPBE": 1.96}], "agreement": {"margin": 0.03, "all methods but RPBE": {"on_each_member's_sign": {"agree": 2, "disagree": 0}, "on_each_pair's_order": {"agree": 1, "disagree": 0}}, "all methods": {"on_each_member's_sign": {"agree": 2, "disagree": 0}, "on_each_pair's_order": {"agree": 1, "disagree": 0}}, "rev-vdW-DF2 against r²SCAN+rVV10": {"on_each_member's_sign": {"agree": 2, "disagree": 0}, "on_each_pair's_order": {"agree": 1, "disagree": 0}, "mean_difference": 0.075, "mean_absolute_difference_as_percent_of_the_mean_size": 2.5, "mean_absolute_difference_in_changes_between_members_as_percent_of_their_mean_size": 15.6}, "RPBE against r²SCAN+rVV10": {"on_each_member's_sign": {"agree": 2, "disagree": 0}, "on_each_pair's_order": {"agree": 1, "disagree": 0}, "mean_difference": -1.56, "mean_absolute_difference_as_percent_of_the_mean_size": 46.1, "mean_absolute_difference_in_changes_between_members_as_percent_of_their_mean_size": 74.3}}}]}